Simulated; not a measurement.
{"formula": "SrAlH4I", "space_group": "C2/m", "property": "Bader charges", "method": {"name": "r²SCAN, with Bader's analysis of the density", "program": "our DFT code", "known_error": "In our tests on over 100 crystals, our DFT code's and VASP's mean charges of an element differed by 0.01 e in the median, and by about 0.3 e at most, in perchlorates, where our DFT code's match a calculation with all the electrons."}, "notes": ["A Bader charge is not an oxidation state: in a salt it's usually smaller, and in an alloy it also counts how the atoms share the space.", "Our own script averages the atoms' charges, and gives any maximum of the density on a bond between two like atoms of a non-metal or metalloid to those atoms.", "The values leave out spin–orbit coupling.", "The remaining notes are on the crystal's structure and ground state.", "The gap in r²SCAN is typically 20 to 30% too narrow, by our tests."], "structure": {"cell": {"a": 12.801, "b": 6.18, "c": 6.507, "beta": 89.72}, "sites": [["Sr", "4i", 0.2193, 0, 0.2711], ["Al", "4i", 0.088, 0, 0.7238], ["H", "4i", 0.0353, 0, 0.3219], ["H", "4i", 0.1106, 0, 0.9647], ["H", "8j", 0.1465, 0.2048, 0.6074], ["I", "4i", 0.3648, 0, 0.8418]], "relaxed_in": "r²SCAN", "starting_structure": "a calculated one from the Alexandria database"}, "values": {"mean_charges_e": {"Sr": 1.57, "Al": 2.3, "H": -0.78, "I": -0.75}, "mean_basin_volumes_Å3": {"Sr": 19.6, "Al": 6.0, "H": 13.1, "I": 49.3}}, "ground_state": {"method": "r²SCAN", "program": "our DFT code", "energy_above_hull_meV_per_atom": 34, "magnetic_order": "none"}, "run_times": {"this_property": ["Our DFT code, r²SCAN single point with Bader charges (14 atoms, 144 k-points): 27 s on 4 vCPUs (Intel Xeon)."]}}